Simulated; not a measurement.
{"formula": "Tl9GdTe6", "space_group": "I4/m", "property": "relaxed structure and formation energy", "method": {"name": "r²SCAN+rVV10", "program": "our DFT code", "known_error": "On compounds with a large volume per atom in our tests, it missed measured formation enthalpies by 0.06 eV per atom and volumes by 1.7% on average. Its competing phases and elements may have used any of our builds. Put on one zero, their energies agreed within 0.13 meV per atom in nine of ten, but about one magnetic run in fifty ended in another state."}, "notes": ["The values with spin–orbit coupling rest on a further run, with no atom moved and the spins started along c. All the others leave it out. In our tests on six compounds, our DFT code and VASP differed by 0.01 eV per atom on average in the coupling's effect on the formation energy.", "The hull is built from a list of measured and predicted phases of these elements, in the same method. Most of those were relaxed by a learned potential and then loosely by DFT, which in a few left the potential's cell as it was.", "Without spin–orbit coupling, which lowers free atoms of Tl, Pb, Bi and Po, the cohesive energy is too high.", "A label such as Tl1 counts that element's sites, in the structure's order.", "Our list of phases has no other structure of this formula, so none was compared.", "Without spin–orbit coupling, a narrow gap in r²SCAN+rVV10 of a compound of Sb, Te, Hg or Tl can be too wide as well as too narrow.", "With spin–orbit coupling a gap in r²SCAN+rVV10 is usually too narrow, so it needn't be nearer the real one than the gap without.", "r²SCAN+rVV10 can choose the wrong magnetic order, or give one to a crystal that really has none."], "caution": "Some of these results are doubtful; see the notes after them.", "structure": {"cell": {"a": 8.886, "c": 13.161}, "sites": [["Tl", "2a", 0, 0, 0], ["Tl", "16i", 0.1392, 0.3456, 0.1602], ["Gd", "2b", 0, 0, 0.5], ["Te", "4e", 0, 0, 0.264], ["Te", "8h", 0.1762, 0.6502, 0]], "relaxed_in": "r²SCAN+rVV10", "before_relaxation": {"source": "a calculated one from the Materials Project", "space_group": "I4/m", "cell": {"a": 8.858, "c": 13.065}, "sites": [["Tl", "2a", 0, 0, 0], ["Tl", "16i", 0.1402, 0.346, 0.1594], ["Gd", "2b", 0, 0, 0.5], ["Te", "4e", 0, 0, 0.2641], ["Te", "8h", 0.1776, 0.6506, 0]]}}, "values": {"formation_energy_eV_per_atom": -0.568, "energy_above_hull_meV_per_atom": 0, "cohesive_energy_eV_per_atom": 3.1, "band_gap_eV": 0.66, "gap_is_direct": false, "least_direct_gap_eV": 0.94, "density_g_per_cm3": 8.83, "volume_Å3_per_atom": 32.47, "magnetic_order": "ferromagnetic", "kind_of_order_is_decided_in_this_method": false, "net_moment_μB_per_formula_unit": 7.0, "formation_energy_with_spin_orbit_eV_per_atom": -0.509, "band_gap_with_spin_orbit_eV": 0.44, "dimensions_of_bonding": 3, "is_polar": false, "nearest_neighbours_Å": {"Gd–Te": 3.11, "Tl–Te": 3.2}, "neighbours": {"Tl1": "6 Te (2 at 3.47 and 4 at 3.48 Å) [TlTe₆ octahedron]", "Tl2": "5 Te at 3.20 to 3.63 Å and 4 Tl (1 at 3.51, 2 at 3.52 and 1 at 3.69 Å)", "Gd": "6 Te (2 at 3.11 and 4 at 3.17 Å) [GdTe₆ octahedron]", "Te1": "1 Gd at 3.11 Å and 9 Tl (1 at 3.47, 4 at 3.58 and 4 at 3.63 Å)", "Te2": "1 Gd at 3.17 Å and 7 Tl at 3.20 to 3.51 Å"}, "lowest_mixture_of_other_formulas": [{"formula": "Tl2Te", "space_group": "C2/c", "share_of_atoms": 0.75, "formation_energy_eV_per_atom": -0.342, "structure_is_from": "the Materials Project"}, {"formula": "TlGdTe2", "space_group": "R-3m", "share_of_atoms": 0.25, "formation_energy_eV_per_atom": -1.218, "structure_is_from": "the Materials Project"}], "energy_above_that_mixture_meV_per_atom": -7}, "notes_on_the_results": {"notes": ["DFT reaches this structure both by itself and after a learned potential has taken the relaxation's first steps. No distortion of lower symmetry was looked for, except any that an order of spins or orbitals brings, so the crystal may be unstable against one.", "Another state ties with parallel spins, which are shown by convention.", "Through its 6 Te, Tl1 shares faces with 8 Tl, and corners with 16 Tl (Tl–Te–Tl 106 to 131°) and 6 Gd. Through its 5 Te, Tl2 shares faces with 2 Tl and 1 Gd, edges with 7 Tl, and corners with 14 Tl (Tl–Te–Tl 58 to 155°) and 2 Gd. Through its 6 Te, Gd shares faces with 8 Tl, and corners with 22 Tl.", "The formation energy is relative to hcp Tl, ferromagnetic hcp Gd and trigonal Te.", "The magnetic order is undecided, since the lowest states are too close to rank with confidence. The spins lie 8.9 Å or more apart and hardly couple, so they would be paramagnetic at all but the lowest temperatures.", "The band gap runs from the top of the valence bands at Γ in the majority spin to the bottom of the conduction bands at a point near k = (0, 0, 0.38) in the other. At their nearest, the two edges' k-points lie 0.18 Å⁻¹ apart. The least direct gap within one spin lies at a point near k = (0, 0, 0.26). Here k is in the reciprocal axes of the conventional cell."]}, "run_times": {"relaxation_and_ground_state": ["Our DFT code, r²SCAN+rVV10 single point, 2 runs (16 atoms, 16 k-points, spin-polarised): 21 to 22 s each on 4 vCPUs (AMD EPYC).", "Our DFT code, r²SCAN+rVV10 single point, 6 runs (spin-polarised): from 11 s (16 atoms, 4×4×4 k-mesh, light settings) to 28 s (32 atoms, 32 k-points, light settings) on 16 vCPUs (AMD EPYC), summing to 2.0 min.", "Our DFT code, r²SCAN+rVV10 relaxation, 5 runs (spin-polarised): from 10 s (16 atoms, 16 k-points, 4 steps) to 61 s (32 atoms, 64 k-points, 2 steps) on 16 vCPUs (AMD EPYC), summing to 2.6 min.", "Our DFT code, r²SCAN+rVV10 single point with band energies, 4 runs (16 atoms, spin-polarised): from 15 s (3×3×3 k-mesh, bands at 12 k-points) to 29 s (128 k-points, bands at 41 k-points) on 16 vCPUs (AMD EPYC), summing to 90 s.", "Our DFT code, r²SCAN+rVV10+SOC single point with band energies, 2 runs (16 atoms, 3×3×3 k-mesh): 3.9 min (bands at 12 k-points) and 11 min (with a search for the band edges over many further k-points) on 16 vCPUs (AMD EPYC).", "Together these used 5.6 vCPU-hours."]}}